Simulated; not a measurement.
{"series": "Core levels after adsorption of SiMe3(NMe2) on α-cristobalite SiO₂(101)", "what_changes": "how the surface is ended", "about": "These values are gathered from the members' own records, and the series may have further members that aren't given here. A pair of members is compared in the methods that have both. The methods disagree on it if two put it in opposite orders, each by more than any stated margin, and it's otherwise too close to tell if one is within that margin. Signs are counted likewise. A percentage is null where the mean size is within the margin. Agreement between methods doesn't show that they're right.", "quantities": [{"quantity": "Si 2p3/2 binding energy from the clean face's vacuum level, in eV", "methods_and_checks": ["Plane-wave PAW DFT in VASP 6.6.1, as the difference of total energies with and without a core hole, corrected on a surface for the hole's periodic images. Each functional takes the same structure, which r²SCAN+rVV10 in our DFT code relaxed, mostly from a learned potential's proposal. Each element's binding energies are tied to one measured line, so the functionals' agreement on their size shows little, and it's their changes between members that test them. The runs have a frozen core, and on our test molecules r²SCAN's 2p shifts of Al, Si, P and S were on average 6 to 7% larger than all-electron PySCF's, by up to 0.6 eV, and some metals' were off by as large a share or more. A small shift whose initial- and final-state parts nearly cancel can be off by a larger one. A member with unlike atoms of an element gives the sort that its note names. Unless the quantity names an element, that atom can be of another element from one member to the next, as the one that binds comes first. Outside metals each face has its own zero, its vacuum level, so a change of binding energy between faces includes that of their potentials, and spectra wouldn't show it as it stands. Members can differ in their site and coverage, and their own records have the known errors."], "members": [{"member": "α-cristobalite SiO₂(101) with 4.9 F per nm²", "note": "2p3/2 of Si in SiMe3(NMe2), bonded to N and 3 C; its sort is unchecked against measurements", "r²SCAN": 107.17, "HSE06": 107.21, "PBEsol": 107.12}, {"member": "α-cristobalite SiO₂(101) with 4.9 single silanols per nm²", "note": "2p3/2 of Si in SiMe3(NMe2) (which has no bond to the surface), bonded to N and 3 C; its sort is unchecked against measurements", "r²SCAN": 106.12, "HSE06": 106.14, "PBEsol": 106.08}], "agreement": {"margin": 0.1, "all methods": {"on_each_member's_sign": {"agree": 2, "disagree": 0}, "on_each_pair's_order": {"agree": 1, "disagree": 0}}, "HSE06 against r²SCAN": {"on_each_member's_sign": {"agree": 2, "disagree": 0}, "on_each_pair's_order": {"agree": 1, "disagree": 0}, "mean_difference": 0.03, "mean_absolute_difference_as_percent_of_the_mean_size": 0.0, "mean_absolute_difference_in_changes_between_members_as_percent_of_their_mean_size": 1.9}, "PBEsol against r²SCAN": {"on_each_member's_sign": {"agree": 2, "disagree": 0}, "on_each_pair's_order": {"agree": 1, "disagree": 0}, "mean_difference": -0.045, "mean_absolute_difference_as_percent_of_the_mean_size": 0.0, "mean_absolute_difference_in_changes_between_members_as_percent_of_their_mean_size": 1.0}}}, {"quantity": "shift from free SiMe3(NMe2)'s Si bonded to N and 3 C, in eV", "methods_and_checks": ["Plane-wave PAW DFT in VASP 6.6.1, as the difference of total energies with and without a core hole, corrected on a surface for the hole's periodic images. Each functional takes the same structure, which r²SCAN+rVV10 in our DFT code relaxed, mostly from a learned potential's proposal. Each element's binding energies are tied to one measured line, so the functionals' agreement on their size shows little, and it's their changes between members that test them. The runs have a frozen core, and on our test molecules r²SCAN's 2p shifts of Al, Si, P and S were on average 6 to 7% larger than all-electron PySCF's, by up to 0.6 eV, and some metals' were off by as large a share or more. A small shift whose initial- and final-state parts nearly cancel can be off by a larger one. A member with unlike atoms of an element gives the sort that its note names. Unless the quantity names an element, that atom can be of another element from one member to the next, as the one that binds comes first. Outside metals each face has its own zero, its vacuum level, so a change of binding energy between faces includes that of their potentials, and spectra wouldn't show it as it stands. Members can differ in their site and coverage, and their own records have the known errors."], "members": [{"member": "α-cristobalite SiO₂(101) with 4.9 F per nm²", "note": "2p3/2 of Si in SiMe3(NMe2), bonded to N and 3 C; counted from free SiMe3(NMe2)'s Si bonded to N and 3 C; its sort is unchecked against measurements", "r²SCAN": 1.31, "HSE06": 1.34, "PBEsol": 1.26}, {"member": "α-cristobalite SiO₂(101) with 4.9 single silanols per nm²", "note": "2p3/2 of Si in SiMe3(NMe2) (which has no bond to the surface), bonded to N and 3 C; counted from free SiMe3(NMe2)'s Si bonded to N and 3 C; its sort is unchecked against measurements", "r²SCAN": 0.26, "HSE06": 0.26, "PBEsol": 0.22}], "agreement": {"margin": 0.1, "all methods": {"on_each_member's_sign": {"agree": 2, "disagree": 0}, "on_each_pair's_order": {"agree": 1, "disagree": 0}}, "HSE06 against r²SCAN": {"on_each_member's_sign": {"agree": 2, "disagree": 0}, "on_each_pair's_order": {"agree": 1, "disagree": 0}, "mean_difference": 0.015, "mean_absolute_difference_as_percent_of_the_mean_size": 1.9, "mean_absolute_difference_in_changes_between_members_as_percent_of_their_mean_size": 2.9}, "PBEsol against r²SCAN": {"on_each_member's_sign": {"agree": 2, "disagree": 0}, "on_each_pair's_order": {"agree": 1, "disagree": 0}, "mean_difference": -0.045, "mean_absolute_difference_as_percent_of_the_mean_size": 5.7, "mean_absolute_difference_in_changes_between_members_as_percent_of_their_mean_size": 1.0}}}, {"quantity": "N 1s binding energy from the clean face's vacuum level, in eV", "methods_and_checks": ["Plane-wave PAW DFT in VASP 6.6.1, as the difference of total energies with and without a core hole, corrected on a surface for the hole's periodic images. Each functional takes the same structure, which r²SCAN+rVV10 in our DFT code relaxed, mostly from a learned potential's proposal. Each element's binding energies are tied to one measured line, so the functionals' agreement on their size shows little, and it's their changes between members that test them. The runs have a frozen core, and on our test molecules r²SCAN's 2p shifts of Al, Si, P and S were on average 6 to 7% larger than all-electron PySCF's, by up to 0.6 eV, and some metals' were off by as large a share or more. A small shift whose initial- and final-state parts nearly cancel can be off by a larger one. A member with unlike atoms of an element gives the sort that its note names. Unless the quantity names an element, that atom can be of another element from one member to the next, as the one that binds comes first. Outside metals each face has its own zero, its vacuum level, so a change of binding energy between faces includes that of their potentials, and spectra wouldn't show it as it stands. Members can differ in their site and coverage, and their own records have the known errors."], "members": [{"member": "α-cristobalite SiO₂(101) with 4.9 F per nm²", "note": "1s of N in SiMe3(NMe2), bonded to 2 C and Si, and to Si of the surface; its sort is unchecked against measurements", "r²SCAN": 405.8, "HSE06": 405.9, "PBEsol": 405.9}, {"member": "α-cristobalite SiO₂(101) with 4.9 single silanols per nm²", "note": "1s of N in SiMe3(NMe2) (which has no bond to the surface), bonded to 2 C and Si; its sort is unchecked against measurements", "r²SCAN": 404.36, "HSE06": 404.39, "PBEsol": 404.49}], "agreement": {"margin": 0.1, "all methods": {"on_each_member's_sign": {"agree": 2, "disagree": 0}, "on_each_pair's_order": {"agree": 1, "disagree": 0}}, "HSE06 against r²SCAN": {"on_each_member's_sign": {"agree": 2, "disagree": 0}, "on_each_pair's_order": {"agree": 1, "disagree": 0}, "mean_difference": 0.065, "mean_absolute_difference_as_percent_of_the_mean_size": 0.0, "mean_absolute_difference_in_changes_between_members_as_percent_of_their_mean_size": 4.9}, "PBEsol against r²SCAN": {"on_each_member's_sign": {"agree": 2, "disagree": 0}, "on_each_pair's_order": {"agree": 1, "disagree": 0}, "mean_difference": 0.115, "mean_absolute_difference_as_percent_of_the_mean_size": 0.0, "mean_absolute_difference_in_changes_between_members_as_percent_of_their_mean_size": 2.1}}}, {"quantity": "shift from free SiMe3(NMe2)'s N bonded to 2 C and Si, in eV", "methods_and_checks": ["Plane-wave PAW DFT in VASP 6.6.1, as the difference of total energies with and without a core hole, corrected on a surface for the hole's periodic images. Each functional takes the same structure, which r²SCAN+rVV10 in our DFT code relaxed, mostly from a learned potential's proposal. Each element's binding energies are tied to one measured line, so the functionals' agreement on their size shows little, and it's their changes between members that test them. The runs have a frozen core, and on our test molecules r²SCAN's 2p shifts of Al, Si, P and S were on average 6 to 7% larger than all-electron PySCF's, by up to 0.6 eV, and some metals' were off by as large a share or more. A small shift whose initial- and final-state parts nearly cancel can be off by a larger one. A member with unlike atoms of an element gives the sort that its note names. Unless the quantity names an element, that atom can be of another element from one member to the next, as the one that binds comes first. Outside metals each face has its own zero, its vacuum level, so a change of binding energy between faces includes that of their potentials, and spectra wouldn't show it as it stands. Members can differ in their site and coverage, and their own records have the known errors."], "members": [{"member": "α-cristobalite SiO₂(101) with 4.9 F per nm²", "note": "1s of N in SiMe3(NMe2), bonded to 2 C and Si, and to Si of the surface; counted from free SiMe3(NMe2)'s N bonded to 2 C and Si; its sort is unchecked against measurements", "r²SCAN": 2.07, "HSE06": 2.13, "PBEsol": 2.01}, {"member": "α-cristobalite SiO₂(101) with 4.9 single silanols per nm²", "note": "1s of N in SiMe3(NMe2) (which has no bond to the surface), bonded to 2 C and Si; counted from free SiMe3(NMe2)'s N bonded to 2 C and Si; its sort is unchecked against measurements", "r²SCAN": 0.63, "HSE06": 0.63, "PBEsol": 0.61}], "agreement": {"margin": 0.1, "all methods": {"on_each_member's_sign": {"agree": 2, "disagree": 0}, "on_each_pair's_order": {"agree": 1, "disagree": 0}}, "HSE06 against r²SCAN": {"on_each_member's_sign": {"agree": 2, "disagree": 0}, "on_each_pair's_order": {"agree": 1, "disagree": 0}, "mean_difference": 0.03, "mean_absolute_difference_as_percent_of_the_mean_size": 2.2, "mean_absolute_difference_in_changes_between_members_as_percent_of_their_mean_size": 4.2}, "PBEsol against r²SCAN": {"on_each_member's_sign": {"agree": 2, "disagree": 0}, "on_each_pair's_order": {"agree": 1, "disagree": 0}, "mean_difference": -0.04, "mean_absolute_difference_as_percent_of_the_mean_size": 3.0, "mean_absolute_difference_in_changes_between_members_as_percent_of_their_mean_size": 2.8}}}, {"quantity": "C 1s binding energy from the clean face's vacuum level, in eV", "methods_and_checks": ["Plane-wave PAW DFT in VASP 6.6.1, as the difference of total energies with and without a core hole, corrected on a surface for the hole's periodic images. Each functional takes the same structure, which r²SCAN+rVV10 in our DFT code relaxed, mostly from a learned potential's proposal. Each element's binding energies are tied to one measured line, so the functionals' agreement on their size shows little, and it's their changes between members that test them. The runs have a frozen core, and on our test molecules r²SCAN's 2p shifts of Al, Si, P and S were on average 6 to 7% larger than all-electron PySCF's, by up to 0.6 eV, and some metals' were off by as large a share or more. A small shift whose initial- and final-state parts nearly cancel can be off by a larger one. A member with unlike atoms of an element gives the sort that its note names. Unless the quantity names an element, that atom can be of another element from one member to the next, as the one that binds comes first. Outside metals each face has its own zero, its vacuum level, so a change of binding energy between faces includes that of their potentials, and spectra wouldn't show it as it stands. Members can differ in their site and coverage, and their own records have the known errors."], "members": [{"member": "α-cristobalite SiO₂(101) with 4.9 F per nm²", "note": "1s of C in SiMe3(NMe2), bonded to 3 H and N; its sort is unchecked against measurements", "r²SCAN": 291.95, "HSE06": 291.99, "PBEsol": 291.88}, {"member": "α-cristobalite SiO₂(101) with 4.9 single silanols per nm²", "note": "1s of C in SiMe3(NMe2) (which has no bond to the surface), bonded to 3 H and Si; its sort is unchecked against measurements", "r²SCAN": 289.68, "HSE06": 289.69, "PBEsol": 289.68}]}, {"quantity": "shift from free SiMe3(NMe2)'s C bonded to 3 H and N, in eV", "methods_and_checks": ["Plane-wave PAW DFT in VASP 6.6.1, as the difference of total energies with and without a core hole, corrected on a surface for the hole's periodic images. Each functional takes the same structure, which r²SCAN+rVV10 in our DFT code relaxed, mostly from a learned potential's proposal. Each element's binding energies are tied to one measured line, so the functionals' agreement on their size shows little, and it's their changes between members that test them. The runs have a frozen core, and on our test molecules r²SCAN's 2p shifts of Al, Si, P and S were on average 6 to 7% larger than all-electron PySCF's, by up to 0.6 eV, and some metals' were off by as large a share or more. A small shift whose initial- and final-state parts nearly cancel can be off by a larger one. A member with unlike atoms of an element gives the sort that its note names. Unless the quantity names an element, that atom can be of another element from one member to the next, as the one that binds comes first. Outside metals each face has its own zero, its vacuum level, so a change of binding energy between faces includes that of their potentials, and spectra wouldn't show it as it stands. Members can differ in their site and coverage, and their own records have the known errors."], "members": [{"member": "α-cristobalite SiO₂(101) with 4.9 F per nm²", "note": "1s of C in SiMe3(NMe2), bonded to 3 H and N; counted from free SiMe3(NMe2)'s C bonded to 3 H and N; its sort is unchecked against measurements", "r²SCAN": 0.79, "HSE06": 0.82, "PBEsol": 0.73}, {"member": "α-cristobalite SiO₂(101) with 4.9 single silanols per nm²", "note": "1s of C in SiMe3(NMe2) (which has no bond to the surface), bonded to 3 H and N; counted from free SiMe3(NMe2)'s C bonded to 3 H and N; its sort is unchecked against measurements", "r²SCAN": 0.05, "HSE06": 0.05, "PBEsol": 0.0}], "agreement": {"margin": 0.1, "all methods": {"on_each_member's_sign": {"agree": 1, "disagree": 0, "too_close_to_tell": 1}, "on_each_pair's_order": {"agree": 1, "disagree": 0}}, "HSE06 against r²SCAN": {"on_each_member's_sign": {"agree": 1, "disagree": 0, "too_close_to_tell": 1}, "on_each_pair's_order": {"agree": 1, "disagree": 0}, "mean_difference": 0.015, "mean_absolute_difference_as_percent_of_the_mean_size": 3.6, "mean_absolute_difference_in_changes_between_members_as_percent_of_their_mean_size": 4.1}, "PBEsol against r²SCAN": {"on_each_member's_sign": {"agree": 1, "disagree": 0, "too_close_to_tell": 1}, "on_each_pair's_order": {"agree": 1, "disagree": 0}, "mean_difference": -0.055, "mean_absolute_difference_as_percent_of_the_mean_size": 13.1, "mean_absolute_difference_in_changes_between_members_as_percent_of_their_mean_size": 1.4}}}, {"quantity": "shift from free SiMe3(NMe2)'s C bonded to 3 H and Si, in eV", "methods_and_checks": ["Plane-wave PAW DFT in VASP 6.6.1, as the difference of total energies with and without a core hole, corrected on a surface for the hole's periodic images. Each functional takes the same structure, which r²SCAN+rVV10 in our DFT code relaxed, mostly from a learned potential's proposal. Each element's binding energies are tied to one measured line, so the functionals' agreement on their size shows little, and it's their changes between members that test them. The runs have a frozen core, and on our test molecules r²SCAN's 2p shifts of Al, Si, P and S were on average 6 to 7% larger than all-electron PySCF's, by up to 0.6 eV, and some metals' were off by as large a share or more. A small shift whose initial- and final-state parts nearly cancel can be off by a larger one. A member with unlike atoms of an element gives the sort that its note names. Unless the quantity names an element, that atom can be of another element from one member to the next, as the one that binds comes first. Outside metals each face has its own zero, its vacuum level, so a change of binding energy between faces includes that of their potentials, and spectra wouldn't show it as it stands. Members can differ in their site and coverage, and their own records have the known errors."], "members": [{"member": "α-cristobalite SiO₂(101) with 4.9 F per nm²", "note": "1s of C in SiMe3(NMe2), bonded to 3 H and Si; counted from free SiMe3(NMe2)'s C bonded to 3 H and Si (the one at 289.62 eV in r²SCAN, 1.88 Å from its heavy neighbour); its sort is unchecked against measurements. Of its like atoms that share a line, only the one with the hole gives the shift. They differ in the gas, so a step to another member can include a change of atom.", "r²SCAN": 0.81, "HSE06": 0.82, "PBEsol": 0.73}, {"member": "α-cristobalite SiO₂(101) with 4.9 single silanols per nm²", "note": "1s of C in SiMe3(NMe2) (which has no bond to the surface), bonded to 3 H and Si; counted from free SiMe3(NMe2)'s C bonded to 3 H and Si (the one at 289.62 eV in r²SCAN, 1.88 Å from its heavy neighbour); its sort is unchecked against measurements. Of its like atoms that share a line, only the one with the hole gives the shift. They differ in the gas, so a step to another member can include a change of atom.", "r²SCAN": 0.06, "HSE06": 0.05, "PBEsol": 0.0}], "agreement": {"margin": 0.1, "all methods": {"on_each_member's_sign": {"agree": 1, "disagree": 0, "too_close_to_tell": 1}, "on_each_pair's_order": {"agree": 1, "disagree": 0}}, "HSE06 against r²SCAN": {"on_each_member's_sign": {"agree": 1, "disagree": 0, "too_close_to_tell": 1}, "on_each_pair's_order": {"agree": 1, "disagree": 0}, "mean_difference": 0.0, "mean_absolute_difference_as_percent_of_the_mean_size": 2.3, "mean_absolute_difference_in_changes_between_members_as_percent_of_their_mean_size": 2.7}, "PBEsol against r²SCAN": {"on_each_member's_sign": {"agree": 1, "disagree": 0, "too_close_to_tell": 1}, "on_each_pair's_order": {"agree": 1, "disagree": 0}, "mean_difference": -0.07, "mean_absolute_difference_as_percent_of_the_mean_size": 16.1, "mean_absolute_difference_in_changes_between_members_as_percent_of_their_mean_size": 2.7}}}]}